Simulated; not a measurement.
{"formula": "RbAuBr2Cl", "space_group": "I4/mmm", "property": "spin–orbit splittings at the band edges", "method": {"name": "r²SCAN with spin–orbit coupling", "program": "dft", "known_error": "In our tests on 11 semiconductors with no atom heavier than tellurium, r²SCAN's split-off energies were typically 5% under the measured ones (in Carrier and Wei, arXiv:cond-mat/0403409), while its gaps are usually too narrow, and its spin splittings have had only one test against measurement (Sakano et al., arXiv:1205.3005)."}, "notes": ["The bands, and so the gap, were made self-consistent with spin–orbit coupling, with no atom moved.", "The crystal has an inversion, which with time reversal keeps every level twofold, so no band's spins are split.", "Coordinates of k are in the reciprocal axes of the conventional cell."], "caution": "The crystal's structure or ground state is in some doubt; see the notes after the results.", "values": {"r²SCAN_gap_without_the_coupling_eV": 0.29, "r²SCAN_gap_with_the_coupling_eV": 0.27, "valence_top_at": "near k = (0.4, 0, 0)", "conduction_bottom_at": "near k = (0.49, 0, 0.01)", "valence_spin_splitting_meV": 0, "valence_spin_splitting_coefficient_α_eV_Å": 0, "conduction_spin_splitting_meV": 0, "conduction_spin_splitting_coefficient_α_eV_Å": 0}, "structure": {"cell": {"a": 7.596, "c": 10.71}, "sites": [["Rb", "4d", 0, 0.5, 0.25], ["Au", "2a", 0, 0, 0], ["Au", "2b", 0, 0, 0.5], ["Br", "8h", 0.2318, 0.2318, 0], ["Cl", "4e", 0, 0, 0.2836]], "relaxed_in": "r²SCAN+rVV10", "starting_structure": "a calculated one from the Open Quantum Materials Database"}, "ground_state": {"method": "r²SCAN+rVV10", "program": "dft", "energy_above_hull_meV_per_atom": 0, "magnetic_order": "none"}, "notes_on_the_results": {"notes": ["Without the coupling, neither edge is a threefold level that lies clear of the other bands, so no split-off energy is given.", "The remaining notes are on the crystal's structure and ground state.", "In r²SCAN+rVV10, a gap as narrow as this crystal's is often half the real one, or less."]}, "run_times": {"this_property": ["r²SCAN single point, 2 runs (10 atoms): 15 s (3×3×3 k-mesh) and 27 s (5×5×5 k-mesh) on 4 vCPUs (Intel Xeon).", "r²SCAN single point with band energies, 5 runs (10 atoms, 75 k-points): from 31 s (bands at 11 k-points) to 56 s (bands at 60 k-points) on 4 vCPUs (Intel Xeon), summing to 3.4 min.", "r²SCAN+SOC single point with band energies (10 atoms, 75 k-points, with a search for the band edges over many further k-points): 31 s on 16 vCPUs (Intel Xeon).", "Together these used 25 vCPU-minutes."]}}